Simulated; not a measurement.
{"formula": "SrNiZn", "space_group": "C2/m", "property": "orbital make-up of the electronic states", "method": {"name": "r²SCAN, with Löwdin's projections of the states", "program": "our DFT code", "known_error": "In our tests on 61 crystals, our DFT code and VASP agreed within 0.05 eV on a centre and 1 point on a share nine times in ten, but another choice of orbitals often changes a share by 10 to 60% of itself, and typically moves a centre by 0.1 eV, or by 0.3 for an early metal's d and 0.7 for a metal's p."}, "notes": ["Our DFT code projects the states on free atoms' orbitals, made orthogonal by Löwdin's method, and our own script averages over energy, so counts and shares are approximate.", "A shell's centre is the mean energy of the middle 80% of its filled states, over all its element's atoms, and its marks are the means around their 10% and 90% points. Its count includes its share of the bonds, so a formally empty shell has one too.", "In our tests against measurement (in arXiv:1505.05245 and arXiv:2007.11150), r²SCAN put the d states of Zn and Cd 1.6 to 3.2 eV too high.", "Energies are from the Fermi level, and states are counted down to −12 eV, or −17 for Zn 3d. A shell may have gaps between its marks, so its centre is a mean and needn't be a level. Weight in a distant band can pull a mark far out, and the centre too.", "Densities of states are of both spins, and are converged to about 5%, except beside narrow peaks and in dips. Those at the Fermi level are averaged over about 0.1 eV, so beside a steep edge they take in its tail.", "The rest of the states lies in shells that aren't named, such as most elements' outer s, or in no orbital, as between the atoms. Most metals' empty p shells aren't projected on, so their neighbours' counts and shares take in part of that weight.", "The empty d shell of Sr is projected on for the shares, and not for the counts.", "The d shell of Sr is wide enough to take in part of the neighbours' states, so its weight at the Fermi level can be too high."], "structure": {"cell": {"a": 11.263, "b": 4.078, "c": 7.168, "beta": 128.41}, "sites": [["Sr", "4i", 0.0701, 0, 0.3059], ["Ni", "4i", 0.3716, 0, 0.3198], ["Zn", "4i", 0.274, 0, 0.9006]], "relaxed_in": "r²SCAN", "starting_structure": "a calculated one, made by putting other elements into a structure from the Materials Project or the Crystallography Open Database and relaxing it with the learned potential PET-OMat"}, "values": {"filled_shells": {"Ni 3d": {"electrons_per_atom": 9.1, "centre_eV": -1.58, "lower_mark_eV": -2.3, "upper_mark_eV": -0.8}, "Zn 3d": {"electrons_per_atom": 10.0, "centre_eV": -7.32, "lower_mark_eV": -7.6, "upper_mark_eV": -7.1}}, "states_at_the_fermi_level_per_eV_per_atom": 0.61, "mean_states_per_eV_per_atom_in_ranges_from_the_fermi_level": {"−1.5 to 0 eV": 1.18, "−0.3 to 0 eV": 0.54, "0 to 0.3 eV": 0.58, "0 to 1.5 eV": 0.63}, "shares_at_the_fermi_level_percent": {"Sr 4d": 32, "Ni 3d": 32, "Zn 3d": 1, "the rest": 35}, "states_at_the_fermi_level_per_eV_per_atom_of_its_element": {"Sr 4d": 0.59, "Ni 3d": 0.58, "Zn 3d": 0.011}}, "ground_state": {"method": "r²SCAN", "program": "our DFT code", "energy_above_hull_meV_per_atom": 51, "magnetic_order": "none"}, "notes_on_the_results": {"notes": ["Within 1.5 eV of the Fermi level the density of states, per eV and atom and averaged over about 0.1 eV, is highest (2.40) at −1.30 eV. It stays above half of that from −2.28 to −0.88 eV, which reaches beyond those 1.5 eV. Within 1.5 eV of the Fermi level it is lowest (0.45) at −0.60 eV."]}, "run_times": {"this_property": ["Our DFT code, r²SCAN single point with density of states, 2 runs (6 atoms, 10×10×10 k-mesh, 19×19×19 k-mesh for the density of states): 61 to 62 s each on 16 vCPUs (AMD EPYC).", "Of these, the runs added for the analysis of the shells (methods run: r²SCAN) used 16 vCPU-minutes.", "Of these, the runs added for the analysis of the Fermi level (methods run: r²SCAN) used 17 vCPU-minutes.", "A calculation may also rest on runs that weren't added for it."]}}